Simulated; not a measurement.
{"formula": "TiPd5P", "space_group": "P4/mmm", "property": "relaxed structure and formation energy", "method": {"name": "r²SCAN", "program": "dft", "known_error": "On alloys and other crystals with few anions or none in our tests, it missed measured formation enthalpies by 0.05 eV per atom and volumes by 1.5% on average. Its competing phases and elements may have used one too. Put on one zero, their energies agreed within 0.13 meV per atom in nine of ten, but about one magnetic run in fifty ended in another state."}, "notes": ["A learned potential took the relaxation's first steps, and DFT finished it. No distortion of lower symmetry was looked for, except any that an order of spins or orbitals brings, so the crystal may be unstable against one.", "The hull is built from a list of measured and predicted phases of these elements, in the same method. Most of those were relaxed by a learned potential and then loosely by DFT, which in a few left the potential's cell as it was.", "In our tests the cohesive energies of 22 transition metals missed by 0.4 eV per atom on average, and a compound carries its elements' errors in proportion.", "The states at the Fermi level are averaged over about 0.1 eV.", "A label such as Pd1 counts that element's sites, in the structure's order.", "Our list of phases has no other structure of this formula, so none was compared."], "caution": "Some of these results are doubtful; see the notes after them.", "values": {"formation_energy_eV_per_atom": -0.619, "energy_above_hull_meV_per_atom": 0, "cohesive_energy_eV_per_atom": 4.7, "band_gap_eV": 0.0, "states_at_fermi_level_per_eV_per_atom": 0.49, "unenhanced_sommerfeld_coefficient_mJ_per_K2_per_mol_of_atoms": 1.15, "density_g_per_cm3": 9.71, "volume_Å3_per_atom": 14.93, "magnetic_order": "antiferromagnetic", "kind_of_order_is_decided_in_this_method": true, "net_moment_μB_per_formula_unit": 0.0, "dimensions_of_bonding": 3, "is_polar": false, "nearest_neighbours_Å": {"Pd–P": 2.43, "Ti–Pd": 2.77}, "neighbours": {"Ti": "12 Pd at 2.77 Å [cuboctahedron]", "Pd1": "4 Ti at 2.77 Å and 8 Pd at 2.77 Å [cuboctahedron]", "Pd2": "2 P at 2.43 Å (107° apart), 7 Pd (6 at 2.77 and 1 at 2.88 Å) and 2 Ti at 2.77 Å", "P": "8 Pd at 2.43 Å [PPd₈ cube]"}, "shortest_distances_of_other_pairs_Å": {"Ti–Ti": 3.92}, "lowest_mixture_of_other_formulas": [{"formula": "Pd3P", "space_group": "Pnma", "share_of_atoms": 0.476, "formation_energy_eV_per_atom": -0.509, "structure_is_from": "the Materials Project"}, {"formula": "TiPd3", "space_group": "P6_3/mmc", "share_of_atoms": 0.476, "formation_energy_eV_per_atom": -0.658, "structure_is_from": "the Materials Project"}, {"formula": "TiP", "space_group": "P6_3/mmc", "share_of_atoms": 0.048, "formation_energy_eV_per_atom": -1.314, "structure_is_from": "the Materials Project"}], "energy_above_that_mixture_meV_per_atom": -1}, "structure": {"cell": {"a": 3.92, "c": 6.802}, "sites": [["Ti", "1a", 0, 0, 0], ["Pd", "1c", 0.5, 0.5, 0], ["Pd", "4i", 0, 0.5, 0.2883], ["P", "1d", 0.5, 0.5, 0.5]], "relaxed_in": "r²SCAN", "before_relaxation": {"source": "a calculated one, made by putting other elements into a structure from the Materials Project or the Crystallography Open Database and relaxing it with the learned potential PET-OMat", "space_group": "P4/mmm", "cell": {"a": 3.952, "c": 6.821}, "sites": [["Ti", "1a", 0, 0, 0], ["Pd", "1c", 0.5, 0.5, 0], ["Pd", "4i", 0, 0.5, 0.288], ["P", "1d", 0.5, 0.5, 0.5]]}}, "notes_on_the_results": {"notes": ["The formation energy is relative to ω-Ti (lower in r²SCAN than its usual form), fcc Pd (ferromagnetic in r²SCAN, unlike the real metal; the moments lower that metal by about 10 meV per Pd atom) and black P (measured enthalpies usually start from red P or else from white P, which lies higher).", "The relaxed crystal is itself among the listed phases, one from Alexandria.", "DFT often gives a metal weak moments that the real one lacks, so this one's may not be real."]}, "run_times": {"relaxation_and_ground_state": ["The learned potential PET-MAD, first guess at the structure, which DFT may not use (7 atoms): 24 s on 4 vCPUs (AMD EPYC).", "r²SCAN single point, 12 runs: from 6 s (7 atoms, 294 k-points, light settings) to 37 s (7 atoms, 1,024 k-points, spin-polarised) on 4 vCPUs (AMD EPYC), summing to 3.4 min.", "r²SCAN single point, 2 runs (14 atoms, spin-polarised): 18 s (192 k-points, light settings) and 23 s (512 k-points) on 16 vCPUs (AMD EPYC).", "r²SCAN relaxation (7 atoms, 384 k-points, spin-polarised, 5 steps): 12 s on 16 vCPUs (AMD EPYC).", "r²SCAN single point with band energies (14 atoms, 512 k-points, bands at 111 k-points, spin-polarised): 25 s on 16 vCPUs (AMD EPYC).", "Together these used 36 vCPU-minutes."]}}